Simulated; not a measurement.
{"formula": "Ca2LaMn2O7", "space_group": "Cmcm", "property": "relaxed structure and formation energy", "method": {"name": "r²SCAN", "program": "dft", "known_error": "On oxides and halides in our tests, it missed measured formation enthalpies by 0.07 eV per atom and volumes by 1% on average. Its competing phases and elements may have used any of our builds. Put on one zero, their energies agreed within 0.13 meV per atom in nine of ten, but about one magnetic run in fifty ended in another state."}, "notes": ["A learned potential took the relaxation's first steps, and DFT finished it. No distortion of lower symmetry was looked for, except any that an order of spins or orbitals brings, so the crystal may be unstable against one.", "The hull is built from a list of measured and predicted phases of these elements, in the same method. Most of those were relaxed by a learned potential and then loosely by DFT, which in a few left the potential's cell as it was.", "In our tests the cohesive energies of 22 transition metals missed by 0.4 eV per atom on average, and a compound carries its elements' errors in proportion.", "The states at the Fermi level are averaged over about 0.1 eV.", "A label such as O1 counts that element's sites, in the structure's order.", "Without a U, r²SCAN can turn an insulating oxide or halide with moments into a metal.", "r²SCAN can give a metal moments that are too large, or that the real one lacks, and can choose the wrong order."], "caution": "Some of these results are doubtful; see the notes after them.", "values": {"formation_energy_eV_per_atom": -2.905, "energy_above_hull_meV_per_atom": 2, "cohesive_energy_eV_per_atom": 5.78, "band_gap_eV": 0.0, "states_at_fermi_level_per_eV_per_atom": 0.05, "unenhanced_sommerfeld_coefficient_mJ_per_K2_per_mol_of_atoms": 0.13, "density_g_per_cm3": 5.18, "volume_Å3_per_atom": 11.79, "magnetic_order": "antiferromagnetic", "kind_of_order_is_decided_in_this_method": false, "net_moment_μB_per_formula_unit": 0.0, "dimensions_of_bonding": 3, "is_polar": false, "nearest_neighbours_Å": {"Mn–O": 1.86, "Ca–O": 2.24, "La–O": 2.46}, "neighbours": {"Ca": "8 O at 2.24 to 2.72 Å [1 more O at 3.13 Å]", "La": "12 O at 2.46 to 3.03 Å [LaO₁₂ cuboctahedron]", "Mn": "6 O at 1.86 to 1.98 Å [MnO₆ octahedron, angles 87 to 94°]", "O1": "2 Mn at 1.98 Å (165° apart) and 4 La (1 at 2.46, 2 at 2.71 and 1 at 3.03 Å)", "O2 and O3": "2 Mn at 1.92 to 1.95 Å (163 to 174° apart), 2 La at 2.56 to 2.81 Å and 2 Ca at 2.48 to 2.63 Å", "O4": "1 Mn at 1.86 Å and 4 Ca (1 at 2.24, 1 at 2.39 and 2 at 2.72 Å)"}, "shortest_distances_of_other_pairs_Å": {"Ca–Mn": 3.09, "La–Mn": 3.34, "Ca–La": 3.54, "Ca–Ca": 3.67, "La–La": 3.83, "Mn–Mn": 3.84}, "lowest_mixture_of_other_formulas": [{"formula": "CaLa2Mn3O9", "space_group": "Pnma", "share_of_atoms": 0.625, "formation_energy_eV_per_atom": -2.906, "structure_is_by_analogy": true}, {"formula": "Ca2MnO4", "space_group": "I4_1/acd", "share_of_atoms": 0.292, "formation_energy_eV_per_atom": -2.819, "structure_is_from": "the Materials Project"}, {"formula": "CaO", "space_group": "Fm-3m", "share_of_atoms": 0.083, "formation_energy_eV_per_atom": -3.219, "structure_is_from": "the Materials Project"}], "energy_above_that_mixture_meV_per_atom": 2}, "structure": {"cell": {"a": 19.1, "b": 5.485, "c": 5.401}, "sites": [["Ca", "8g", 0.1852, 0.2339, 0.25], ["La", "4c", 0, 0.2526, 0.25], ["Mn", "8g", 0.1029, 0.7489, 0.25], ["O", "4c", 0, 0.7002, 0.25], ["O", "8e", 0.0881, 0, 0], ["O", "8e", 0.392, 0, 0], ["O", "8g", 0.1989, 0.8016, 0.25]], "relaxed_in": "r²SCAN", "before_relaxation": {"source": "a calculated one from the Open Quantum Materials Database", "space_group": "Cmcm", "cell": {"a": 19.1, "b": 5.509, "c": 5.407}, "sites": [["Ca", "8g", 0.1859, 0.2339, 0.25], ["La", "4c", 0, 0.2526, 0.25], ["Mn", "8g", 0.1032, 0.7489, 0.25], ["O", "4c", 0, 0.6905, 0.25], ["O", "8e", 0.0861, 0, 0], ["O", "8e", 0.3897, 0, 0], ["O", "8g", 0.2002, 0.8093, 0.25]]}}, "notes_on_the_results": {"notes": ["Through its 8 O, Ca shares faces with 2 Ca, 1 La and 3 Mn, edges with 2 Ca and 1 Mn, and corners with 6 Ca, 4 La and 1 Mn. Through its 12 O, La shares faces with 2 Ca, 4 La and 8 Mn, and corners with 8 Ca and 4 La. Through its 6 O, Mn shares faces with 3 Ca and 4 La, an edge with 1 Ca, and corners with 1 Ca and 5 Mn (Mn–O–Mn 163 to 174°).", "The formation energy is relative to fcc Ca, double hcp La, antiferromagnetic δ-Mn (lower in r²SCAN than its usual form) and O₂ molecules.", "Learned potentials relaxed some other structures of this formula and put them higher, and DFT didn't calculate them, so one may still be lower. The nearest is in space group I4/mmm, and is estimated to lie about 5 meV per atom higher.", "The relaxed crystal is itself among the listed phases, one from OQMD.", "The magnetic order is undecided, since the lowest states are too close to rank with confidence.", "Its Fermi level lies about 1.6 eV above a gap of about 0.3 eV, with 2 electrons between them for every 24 atoms."]}, "run_times": {"relaxation_and_ground_state": ["The learned potential PET-OMat, first guess at the structure, which DFT may not use (24 atoms): 11 s on 4 vCPUs (AMD EPYC).", "r²SCAN single point, 2 runs (24 atoms): 25 s (32 k-points, spin-polarised) and 33 s (100 k-points, light settings) on 4 vCPUs (Intel Xeon).", "r²SCAN single point, 24 runs (spin-polarised): from 5 s (24 atoms, 100 k-points, light settings) to 3.1 min (96 atoms, 72 k-points, light settings) on 16 vCPUs, summing to 11 min.", "r²SCAN relaxation, 3 runs (24 atoms, spin-polarised): from 16 s (128 k-points, 7 steps) to 23 s (336 k-points, 5 steps) on 16 vCPUs (AMD EPYC), summing to 57 s.", "r²SCAN single point with band energies (24 atoms, 336 k-points, bands at 149 k-points, spin-polarised): 1.9 min on 16 vCPUs (Intel Xeon).", "Together these used 3.9 vCPU-hours."]}}